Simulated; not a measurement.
{"formula": "Lu2WO6", "space_group": "P2/c", "property": "vacancy", "of": {"defect": "O vacancy", "site": ["O", "4g", 0.3476, 0.0332, 0.0696], "charge": 0}, "method": {"name": "r²SCAN supercell, relaxed in a fixed cell", "program": "dft", "known_error": "In 25 pure metals the vacancy's energy was 0.3 eV from the measured one on average and up to 1.1 eV off, and O's in twelve oxides 0.8 eV and up to 1.9; no alloy or metallic compound was checked, and of magnetic compounds only two oxides, whose O vacancies were 0.3 and 0.9 eV too high."}, "notes": ["It is in a supercell of 72 atoms that repeats every 9.2 Å.", "In the compound the chemical potential of O is at most its element's, and wherever it is lower, the vacancy costs less by as much.", "Only the neutral defect was calculated, though in a crystal with a gap a charged one may cost less.", "An element's sites are numbered in the order in which the structure lists them.", "The values leave out spin–orbit coupling.", "The remaining notes are on the crystal's structure and ground state.", "In a wide-gap oxide of Ti, V, Nb, Ta, Mo or W, the gap in r²SCAN is typically 0 to 15% below the measured edge of absorption, by our tests.", "With spin–orbit coupling a gap in r²SCAN is usually too narrow, so it needn't be nearer the real one than the gap without."], "caution": "The crystal's structure or ground state is in some doubt; see the notes after the results.", "structure": {"cell": {"a": 7.536, "b": 5.258, "c": 11.195, "beta": 104.74}, "sites": [["Lu", "2e", 0, 0.1833, 0.25], ["Lu", "2f", 0.5, 0.2395, 0.25], ["Lu", "4g", 0.2963, 0.3167, 0.9213], ["W", "4g", 0.2213, 0.2438, 0.6132], ["O", "4g", 0.012, 0.142, 0.8863], ["O", "4g", 0.1326, 0.3466, 0.4499], ["O", "4g", 0.2105, 0.4827, 0.2291], ["O", "4g", 0.2894, 0.036, 0.7744], ["O", "4g", 0.3476, 0.0332, 0.0696], ["O", "4g", 0.4396, 0.4588, 0.604]], "relaxed_in": "r²SCAN", "starting_structure": "a measured one from the Crystallography Open Database"}, "values": {"formation_energy_with_its_atom_put_in_its_element_eV": 5.62, "the_same_with_no_atom_moved_eV": 5.91, "element_as": "O₂ molecules", "change_of_net_moment_muB": 0.0}, "ground_state": {"method": "r²SCAN", "program": "dft", "energy_above_hull_meV_per_atom": 0, "magnetic_order": "none"}, "notes_on_the_results": {"notes": ["Of the sites that DFT relaxed, the cheapest is O5.", "Relaxing moves the nearest atoms: 1 W by 0.08 Å outwards; 1 Lu by 0.01 Å outwards.", "The crystal's gap in r²SCAN is 3.54 eV, and the vacancy leaves 2.0 electrons in it, about 2.6 eV above the valence band.", "A learned potential (PET-OMat) gave DFT its first guesses, and found no other low minimum by pushing the atoms around this vacancy. Also relaxed: O3, 0.22 eV higher (its largest move is O's 0.16 Å and its highest filled level lies about 2.7 eV above the valence band); O1, 0.32 eV higher (its largest move is O's 0.21 Å and its highest filled level lies about 2.9 eV above the valence band); O4, 0.46 eV higher (its largest move is O's 0.22 Å and its highest filled level lies about 2.7 eV above the valence band); O2, 0.48 eV higher; O6 from its first guess, 0.49 eV higher; O6 from a pushed guess, 0.80 eV higher.", "The remaining notes are on the crystal's structure and ground state.", "Learned potentials relaxed some other structures of this formula and put them higher, and DFT didn't calculate them, so one may still be lower.", "The ground state's band edges weren't searched for again with spin–orbit coupling, so its gap with that may be too wide."]}, "run_times": {"this_property": ["The learned potential PET-OMat, relaxations of a supercell with a vacancy (71 atoms, 6 defect positions): 2.8 min on 16 vCPUs (AMD EPYC).", "r²SCAN relaxation in a fixed cell, 12 runs (9 k-points): from 35 s (72 atoms, 5 steps) to 3.5 min (71 atoms, spin-polarised, 7 steps) on 16 vCPUs (AMD EPYC), summing to 20 min.", "r²SCAN single point, 26 runs: from 14 s (36 atoms, 36 k-points) to 2.8 min (71 atoms, 9 k-points, spin-polarised) on 16 vCPUs (AMD EPYC), summing to 34 min.", "r²SCAN single point (36 atoms, 18 k-points): 23 s on 4 vCPUs (AMD EPYC).", "Together these used 15 vCPU-hours.", "Its runs, timed or not, include those on the perfect crystal, but not any shared ones behind its element's energy."]}}